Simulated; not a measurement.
{"formula": "C10H8CaO11Zn", "space_group": "P2/c", "property": "relaxed structure and formation energy", "method": {"name": "r²SCAN+rVV10", "program": "dft", "known_error": "On molecular and organic crystals with hydrogen in our tests, none with a Hubbard U, it put 14 formation energies 0.1 eV per atom below their measured enthalpies, and made volumes 5% too small, on average. Its competing phases and elements may have used any of our builds. Put on one zero, their energies agreed within 0.13 meV per atom in nine of ten, but about one magnetic run in fifty ended in another state."}, "notes": ["The hull is built from a list of measured and predicted phases of these elements, in the same method. Most of those were relaxed by a learned potential and then loosely by DFT, which in a few left the potential's cell as it was.", "The formation energy leaves out zero-point energy, which matters with so much hydrogen.", "An organic compound can lie far above the hull and still keep, since its bonds change only over high barriers.", "The groups are judged by their atoms' distances, and leave out bonds to metals.", "A label such as H1 counts that element's sites, in the structure's order.", "Our list of phases has no other structure of this formula, so none was compared.", "The gap in r²SCAN+rVV10 is typically 20 to 30% too narrow, by our tests."], "structure": {"cell": {"a": 6.054, "b": 9.637, "c": 11.34, "beta": 115.59}, "sites": [["Ca", "2e", 0, 0.0126, 0.25], ["Zn", "2f", 0.5, 0.2595, 0.25], ["H", "4g", 0.258, 0.3953, 0.9046], ["H", "4g", 0.3609, 0.3794, 0.7132], ["H", "4g", 0.4638, 0.1545, 0.8363], ["H", "4g", 0.4502, 0.0091, 0.6025], ["C", "4g", 0.0354, 0.3556, 0.0059], ["C", "4g", 0.0838, 0.2021, 0.0073], ["C", "4g", 0.1107, 0.4166, 0.4405], ["C", "4g", 0.1433, 0.4401, 0.9463], ["C", "4g", 0.2337, 0.3304, 0.3777], ["O", "2f", 0.5, 0.6822, 0.25], ["O", "4g", 0.0282, 0.1377, 0.5955], ["O", "4g", 0.2173, 0.2013, 0.3787], ["O", "4g", 0.2497, 0.1487, 0.1122], ["O", "4g", 0.3517, 0.3947, 0.3247], ["O", "4g", 0.4081, 0.07, 0.8615]], "relaxed_in": "r²SCAN+rVV10", "before_relaxation": {"source": "a measured one from the Crystallography Open Database", "space_group": "P2/c", "cell": {"a": 6.201, "b": 9.77, "c": 11.259, "beta": 115.33}, "sites": [["Ca", "2e", 0, 0.0164, 0.25], ["Zn", "2f", 0.5, 0.2634, 0.25], ["H", "4g", 0.2382, 0.4047, 0.9102], ["H", "4g", 0.4216, 0.3718, 0.7731], ["H", "4g", 0.4466, 0.1438, 0.849], ["H", "4g", 0.473, 0.0118, 0.611], ["C", "4g", 0.0358, 0.3577, 0.0049], ["C", "4g", 0.0889, 0.2059, 0.0073], ["C", "4g", 0.1098, 0.416, 0.4416], ["C", "4g", 0.1427, 0.4429, 0.9466], ["C", "4g", 0.2341, 0.3284, 0.381], ["O", "2f", 0.5, 0.6852, 0.25], ["O", "4g", 0.0157, 0.141, 0.5952], ["O", "4g", 0.2153, 0.2019, 0.382], ["O", "4g", 0.2462, 0.1543, 0.1136], ["O", "4g", 0.3547, 0.3909, 0.3304], ["O", "4g", 0.4045, 0.063, 0.8578]]}}, "values": {"formation_energy_eV_per_atom": -1.024, "energy_above_hull_meV_per_atom": 121, "cohesive_energy_eV_per_atom": 5.25, "band_gap_eV": 3.05, "gap_is_direct": false, "least_direct_gap_eV": 3.13, "density_g_per_cm3": 2.28, "volume_Å3_per_atom": 9.62, "magnetic_order": "none", "covalent_groups_of_non_metals_per_formula_unit": {"C10H2O8": 1, "H2O": 3}, "dimensions_of_bonding": 3, "is_polar": false, "nearest_neighbours_Å": {"H–O": 0.97, "H–C": 1.08, "C–O": 1.23, "C–C": 1.39, "Zn–O": 1.96, "Ca–O": 2.34}, "neighbours": {"Ca": "8 O (6 at 2.34 to 2.37 and 2 at 2.91 Å)", "Zn": "4 O (2 at 1.96 and 2 at 1.97 Å) [ZnO₄ tetrahedron, angles 97 to 114°]", "H1": "1 C at 1.08 Å", "H2": "1 O at 0.97 Å, facing 1 O at 2.53 Å (O–H···O 121°)", "H3 and H4": "1 O at 0.97 Å, facing 1 O at 1.91 to 1.98 Å (O–H···O 153 to 166°)", "C1 and C3": "3 C at 1.39 to 1.51 Å", "C2 and C5": "2 O at 1.23 to 1.29 Å (123 to 124° apart) and 1 C at 1.49 to 1.51 Å", "C4": "1 H at 1.08 Å and 2 C at 1.39 Å (C–C–C 121°)", "O1": "2 H at 0.97 Å (104° apart)", "O2 and O3": "1 C at 1.23 to 1.25 Å and 1 Ca at 2.34 to 2.35 Å", "O4": "1 C at 1.29 Å, 1 Zn at 1.96 Å (C–O–Zn 123°) and 1 Ca at 2.91 Å", "O5": "1 C at 1.28 Å and 1 Zn at 1.97 Å (C–O–Zn 109°)", "O6": "2 H at 0.97 Å (106° apart) and 1 Ca at 2.37 Å"}, "shortest_distances_of_other_pairs_Å": {"Ca–Zn": 3.85}, "lowest_mixture_of_other_formulas": [{"formula": "CaCO3·6H2O", "space_group": "C2/c", "share_of_atoms": 0.495, "formation_energy_eV_per_atom": -1.38, "structure_is_from": "the Materials Project"}, {"formula": "C", "share_of_atoms": 0.242}, {"formula": "ZnCO3", "space_group": "R-3c", "share_of_atoms": 0.161, "formation_energy_eV_per_atom": -1.623, "structure_is_from": "the Materials Project"}, {"formula": "CaCO3", "space_group": "Pnma", "share_of_atoms": 0.054, "formation_energy_eV_per_atom": -2.484, "structure_is_from": "the Materials Project"}, {"formula": "CO2", "space_group": "Pa-3", "share_of_atoms": 0.048, "formation_energy_eV_per_atom": -1.384, "structure_is_from": "the Materials Project"}], "energy_above_that_mixture_meV_per_atom": 121}, "measured": ["Measured at an unlisted temperature: a = 6.201 Å, b = 9.770 Å, c = 11.259 Å and β = 115.33° (Jia et al., Acta Crystallographica E, 2012; COD 2236686). The relaxed volume is 3.2% smaller. In the measured cell, the relaxed fractional coordinates put every atom but H within 0.09 Å of its measured place, and every H within 0.62 Å. A measured place of H is often rough, above all where it was found with X-rays, which hardly see H and put it too near the atom that it is bonded to."], "notes_on_the_results": {"notes": ["DFT reaches this structure both by itself and after a learned potential has taken the relaxation's first steps. No distortion of lower symmetry was looked for, except any that an order of spins or orbitals brings, so the crystal may be unstable against one.", "Through its 8 O, Ca shares corners with 2 Zn. Through its 4 O, Zn shares corners with 2 Ca. That count leaves out C.", "The formation energy is relative to fcc Ca, hcp Zn, H₂ molecules, graphite and O₂ molecules.", "No moments survive from a start with parallel spins.", "The band gap is indirect, from Γ to the zone-boundary point k = (0.5, 0, 0). The least direct gap lies at the zone-boundary point k = (0.5, 0, 0). Here k is in the reciprocal axes of the conventional cell."]}, "run_times": {"relaxation_and_ground_state": ["The learned potential PET-MAD, first guess at the structure, which DFT may not use (62 atoms): 27 s on 4 vCPUs (AMD EPYC).", "r²SCAN+rVV10 single point, 2 runs (62 atoms, 16 k-points, spin-polarised): 15 s each on 16 vCPUs (AMD EPYC).", "r²SCAN+rVV10 relaxation, 4 runs (62 atoms): from 15 s (12 k-points, 6 steps) to 34 s (16 k-points, 12 steps) on 16 vCPUs (AMD EPYC), summing to 98 s.", "r²SCAN+rVV10 single point with band energies, 2 runs (62 atoms, 16 k-points): 14 s (bands at 20 k-points) and 36 s (bands at 69 k-points) on 16 vCPUs (AMD EPYC).", "Together these used 49 vCPU-minutes."]}}